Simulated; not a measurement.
{"formula": "Hf5Mn4Fe", "space_group": "P4/mmm", "property": "magnetic ground state among collinear orders", "method": {"name": "r²SCAN", "program": "dft", "known_error": "On metals of V to Ni other than oxides and halides in our tests, it told rightly whether a magnet has a net moment or is an antiferromagnet in 82 of 96, made strong magnets' net moments 14% too large on average, and gave moments to 13 of 22 that have no magnetic order. Its competing phases and elements may have used any of our builds. Put on one zero, their energies agreed within 0.13 meV per atom in nine of ten, but about one magnetic run in fifty ended in another state."}, "notes": ["The moments are spins alone, and a site's is that within a sphere whose radius is about 0.4 of its atom's shortest bond.", "A label such as Hf3 counts that element's sites, in the structure's order.", "The values with spin–orbit coupling rest on a further run, with no atom moved and the spins started along c. All the others leave it out.", "r²SCAN puts the magnetic metals Cr, Fe and Co too low in energy beside many of their compounds, so one that has been made can seem unstable, most of all where that element is among its competing phases.", "Plain r²SCAN's moments in the antiferromagnetic metals that we tested were about right where the measured ones are large, but 1 to 2 μB too high where those are about 2 μB or less. Plain r²SCAN also gives moments, small or large, to many metals that have no magnetic order.", "r²SCAN's large moments on Mn made several metals' volumes over 5% too large in our tests."], "caution": "Some of these results are doubtful; see the notes after them.", "values": {"magnetic_order": "antiferromagnetic", "kind_of_order_is_decided_in_this_method": false, "net_moment_μB_per_formula_unit": 0.0, "site_moments_μB": {"Hf3": [0.09, -0.09], "Mn1": [3.0, -3.0], "Mn2": [2.97, -2.97], "Fe": [1.28, -1.28]}, "with_spin_orbit": {"sizes_of_spin_moments_μB": {"Mn": 3.02, "Fe": 1.29}}, "without_it_on_the_same_k_points": {"sizes_of_spin_moments_μB": {"Mn": 3.01, "Fe": 1.29}}, "list_of_orders": [{"order": "Fe opposed to Mn (spins opposed in all of the Fe–Mn2 pairs at 3.21 Å, none of the Mn1–Mn2 pairs at 3.37 Å and none of the Mn1–Mn1 pairs at 3.49 Å)", "energy_meV_per_magnetic_atom": 0}, {"order": "the ground state's order (spins opposed in all of the Fe–Mn2 pairs at 3.21 Å, all of the Mn1–Mn2 pairs at 3.37 Å and all of the Mn1–Mn1 pairs at 3.49 Å)", "energy_meV_per_magnetic_atom": 6.4}, {"order": "spins opposed in half of the Fe–Mn2 pairs at 3.21 Å, none of the Mn1–Mn2 pairs at 3.37 Å and none of the Mn1–Mn1 pairs at 3.49 Å", "energy_meV_per_magnetic_atom": 7.8}]}, "structure": {"cell": {"a": 3.183, "c": 16.644}, "sites": [["Hf", "1a", 0, 0, 0], ["Hf", "2g", 0, 0, 0.2041], ["Hf", "2g", 0, 0, 0.4078], ["Mn", "2h", 0.5, 0.5, 0.1023], ["Mn", "2h", 0.5, 0.5, 0.3059], ["Fe", "1d", 0.5, 0.5, 0.5]], "relaxed_in": "r²SCAN", "starting_structure": "a calculated one from the Alexandria database"}, "ground_state": {"method": "r²SCAN", "program": "dft", "energy_above_hull_meV_per_atom": 125}, "notes_on_the_results": {"notes": ["By their coarse meshes of k-points, the list's energies can be several meV off.", "The magnetic order is undecided, since the lowest states are too close to rank with confidence. One of them has a net moment of 10.7 μB per formula unit, and the values are for another. Spins are parallel out to 3.18 Å, and opposed in all of the Fe–Mn2 pairs at 3.23 Å and in all of the Mn1–Mn2 pairs at 3.39 Å. The spins form alternating (001) layers, 3.2 to 3.4 Å apart.", "This is the lowest state found from 38 collinear starts. The list's distances and energies, per Mn or Fe atom, are from rougher runs with fewer k-points, on the structure relaxed from parallel spins. With the two compared states relaxed and with the full k-points, this state lies 3.0 meV per Mn or Fe atom below parallel spins. The order that is lowest in the list ends 5.4 meV per Mn or Fe atom above this one. The list leaves out further states, from +11.2 up."]}}